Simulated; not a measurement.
{"formula": "LiCoO2", "space_group": "R-3m", "property": "the elastic constants, and the bulk, shear and Young's moduli", "method": {"name": "small strains, starting from the crystal as relaxed in r²SCAN+D4", "program": "our DFT code", "run_in": "r²SCAN+D4", "as_run": ["Our DFT code strained the relaxed crystal, in r²SCAN+D4."], "by_quantity": ["bulk modulus: r²SCAN+D4, Hill's mean"], "in_general": "The cell is strained slightly along each independent direction, its atoms are relaxed, and the elastic constants are read from the stresses, in the ground state's own method and magnetic order. The moduli are Hill's means for a dense polycrystal at 0 K. They say how a perfect crystal gives at first, and nothing of when it yields or breaks. Our DFT code, VASP or ABINIT gives the forces and stresses, and our own scripts fit the constants to them. Outside our DFT code they also relax the atoms, and they correct VASP's stress for its cutoff."}, "notes": ["Our DFT code strained the relaxed crystal, in r²SCAN+D4."], "structure": {"cell": {"a": 2.803, "c": 13.88}, "sites": [["Li", "3a", 0, 0, 0], ["Co", "3b", 0, 0, 0.5], ["O", "6c", 0, 0, 0.2399]], "relaxed_in": "r²SCAN+D4", "starting_structure": "a measured one from the Crystallography Open Database"}, "values": {"bulk_modulus_in_GPa": 167, "shear_modulus_in_GPa": 105, "Young's_modulus_in_GPa": 261}, "notes_on_the_results": {"notes": ["Elastic constants in GPa (atoms relaxed under strains of about 1%, x along a and y in the plane of a and b): C₁₁ = 406, C₁₂ = 110, C₁₃ = 70.3, C₃₃ = 247, C₄₄ = 70.9, C₁₄ = −2.7.", "A polycrystal, by Hill's mean: bulk modulus 167 GPa, shear modulus 105 GPa, Young's modulus 261 GPa, Poisson's ratio 0.24.", "A scan of these strained cells with the program dftd4 found no sharp step in D4."]}, "run_times": {"this_calculation": ["Our DFT code, r²SCAN+D4 relaxation in a fixed cell for the elastic constants, 5 runs (4 atoms, 500 k-points): from 2 s (1 step) to 26 s (3 steps) on 4 vCPUs, summing to 56 s.", "dftd4, D4 dispersion coefficients under strain (4 atoms): 1 s on 4 vCPUs (AMD EPYC).", "Together these used 3.8 vCPU-minutes."]}}